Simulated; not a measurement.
{"formula": "BaNb3O7N", "space_group": "Cm", "property": "Bader charges", "method": {"name": "r²SCAN, with Bader's analysis of the density", "program": "our DFT code", "known_error": "In our tests on over 100 crystals, our DFT code's and VASP's mean charges of an element differed by 0.01 e in the median, and by about 0.3 e at most, in perchlorates, where our DFT code's match a calculation with all the electrons."}, "notes": ["Sites are numbered by element in the order of the structure's list, and are given only where an element's atoms differ by 0.05 e or more.", "A Bader charge is not an oxidation state: in a salt it's usually smaller, and in an alloy it also counts how the atoms share the space.", "Our own script averages the atoms' charges, and gives any maximum of the density on a bond between two like atoms of a non-metal or metalloid to those atoms.", "The remaining notes are on the crystal's structure and ground state.", "The gap in r²SCAN is typically 20 to 30% too narrow, by our tests."], "caution": "The crystal's structure or ground state is in some doubt; see the notes after the results.", "structure": {"cell": {"a": 20.885, "b": 3.845, "c": 8.994, "beta": 90.23}, "sites": [["Ba", "2a", 0, 0, 0], ["Ba", "2a", 0.0281, 0, 0.4824], ["Nb", "2a", 0.2454, 0, 0.0099], ["Nb", "2a", 0.3757, 0, 0.6977], ["Nb", "2a", 0.3804, 0, 0.3045], ["Nb", "2a", 0.6402, 0, 0.1826], ["Nb", "2a", 0.645, 0, 0.794], ["Nb", "2a", 0.7719, 0, 0.4889], ["O", "2a", 0.1654, 0, 0.8213], ["O", "2a", 0.3001, 0, 0.4921], ["O", "2a", 0.3066, 0, 0.1546], ["O", "2a", 0.3107, 0, 0.8347], ["O", "2a", 0.4296, 0, 0.4851], ["O", "2a", 0.4424, 0, 0.1679], ["O", "2a", 0.4472, 0, 0.8115], ["O", "2a", 0.5811, 0, 0.6609], ["O", "2a", 0.5932, 0, 0.9736], ["O", "2a", 0.7142, 0, 0.3418], ["O", "2a", 0.7197, 0, 0.6485], ["O", "2a", 0.7297, 0, 0.9679], ["O", "2a", 0.8572, 0, 0.3325], ["O", "2a", 0.8614, 0, 0.6444], ["N", "2a", 0.1689, 0, 0.1364], ["N", "2a", 0.5711, 0, 0.2958]], "relaxed_in": "r²SCAN", "starting_structure": "a calculated one from the Alexandria database"}, "values": {"mean_charges_e": {"Ba": 1.64, "Nb": 2.76, "O": -1.21, "N": -1.45}, "charges_of_unlike_sites_e": {"Nb1": 2.79, "Nb2": 2.8, "Nb3": 2.82, "Nb4": 2.46, "Nb5": 2.84, "Nb6": 2.82, "O1": -1.24, "O2": -1.3, "O3": -1.14, "O4": -1.14, "O5": -1.27, "O6": -1.16, "O7": -1.19, "O8": -1.16, "O9": -1.29, "O10": -1.11, "O11": -1.12, "O12": -1.27, "O13": -1.26, "O14": -1.27, "N1": -1.49, "N2": -1.41}, "mean_basin_volumes_Å3": {"Ba": 26.2, "Nb": 9.8, "O": 15.2, "N": 17.0}}, "ground_state": {"method": "r²SCAN", "program": "our DFT code", "energy_above_hull_meV_per_atom": 101, "magnetic_order": "none"}, "notes_on_the_results": {"notes": ["The remaining notes are on the crystal's structure and ground state.", "Another structure of this formula, one from the Materials Project in space group Cm too but with its atoms arranged differently, lies 16 meV per atom below the crystal."]}, "run_times": {"this_property": ["Our DFT code, r²SCAN single point with Bader charges (24 atoms, 120 k-points): 22 s on 16 vCPUs (Intel Xeon)."]}}